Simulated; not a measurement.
{"formula": "KBaOF", "space_group": "R3m", "property": "band gap", "method": {"name": "HSE06, without phonons or spin–orbit coupling, but for the values that name the coupling", "program": "dft", "known_error": "In our tests on crystals other than halides to which it gave 4 to 6 eV, HSE06 missed 14 measured band gaps by 0.4 eV on average, nearly always too narrow, and 28 edges of absorption by as much, either way."}, "notes": ["Coordinates of k are in the reciprocal axes of the conventional cell."], "structure": {"cell": {"a": 3.92, "c": 18.848}, "sites": [["K", "3a", 0, 0, 0], ["Ba", "3a", 0, 0, 0.4895], ["O", "3a", 0, 0, 0.7605], ["F", "3a", 0, 0, 0.2484]], "relaxed_in": "r²SCAN", "starting_structure": "a calculated one from the Alexandria database"}, "values": {"band_gap_eV": 4.66, "gap_type": "indirect", "valence_top_at": "zone-boundary point k = (0, 0.5, 1)", "conduction_bottom_at": "Γ", "least_direct_gap_eV": 5.27, "least_direct_gap_at": "zone-boundary point k = (0, 0.5, 1)", "band_gap_with_spin_orbit_eV": 4.65}, "ground_state": {"method": "r²SCAN", "program": "dft", "energy_above_hull_meV_per_atom": 58, "band_gap_eV": 3.77, "magnetic_order": "none"}, "notes_on_the_results": {"notes": ["The gap with spin–orbit coupling is HSE06's, less the 0.01 eV that the coupling takes from the gap in r²SCAN on this structure."]}, "run_times": {"this_property": ["HSE06 single point with band energies (4 atoms, 64 k-points, bands at 1 k-point): 7 s on 16 vCPUs (Intel Xeon).", "r²SCAN+SOC single point with band energies (4 atoms, 108 k-points, with a search for the band edges over many further k-points): 16 s on 4 vCPUs (Intel Xeon).", "Together these used 2.9 vCPU-minutes.", "Of these, the runs added for a study of the band edges with spin–orbit coupling (methods run: r²SCAN+SOC) used 64 vCPU-seconds.", "A calculation may also rest on runs that weren't added for it."]}}